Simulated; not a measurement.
{"formula": "La8CoIn2", "space_group": "C2/m", "property": "magnetic ordering temperature, exchange couplings and magnons", "method": {"name": "r²SCAN linear response, with a classical Monte Carlo", "program": "The DFT code and UppASD 6.0.2"}, "notes": ["The spins are turned slightly, with all the electrons free to relax, and the energy is mapped on E = −Σ J e·e over pairs of unit vectors, so a positive J favours parallel spins.", "The model leaves out anisotropy, which can hold a collinear order against a small gain.", "The Curie–Weiss temperature is much rougher than an ordering temperature, and can have the wrong sign where couplings compete.", "A coupling's neighbours are the number of such pairs that an atom of its first site has, on average.", "The remaining notes are on the crystal's structure and ground state.", "r²SCAN puts the magnetic metals Cr, Fe and Co too low in energy beside many of their compounds, so one that has been made can seem unstable, most of all where that element is among its competing phases.", "r²SCAN can give a metal moments that are too large, or that the real one lacks, and can choose the wrong order."], "caution": "Some of these results are doubtful; see the notes after them.", "values": {"neel_temperature_K": null, "mean_field_temperature_K": null, "curie_weiss_temperature_K": 0.69, "model_keeps_the_order": false, "magnon_bandwidth_meV": null, "mean_spins_with_what_they_induce_μB": {"Co": 0.54}, "chief_couplings": [{"pair": "Co–Co", "distance_Å": 5.66, "neighbours": 2, "spins": "parallel", "J_meV": 2.56}, {"pair": "Co–Co", "distance_Å": 6.92, "neighbours": 2, "spins": "parallel", "J_meV": 1.2}, {"pair": "Co–Co", "distance_Å": 9.81, "neighbours": 4, "spins": "opposed", "J_meV": 0.13}, {"pair": "Co–Co", "distance_Å": 9.88, "neighbours": 4, "spins": "opposed", "J_meV": -1.78}, {"pair": "Co–Co", "distance_Å": 11.31, "neighbours": 2, "spins": "parallel", "J_meV": 0.4}, {"pair": "Co–Co", "distance_Å": 12.72, "neighbours": 4, "spins": "opposed", "J_meV": -0.31}, {"pair": "Co–Co", "distance_Å": 18.8, "neighbours": 2, "spins": "parallel", "J_meV": -0.24}]}, "structure": {"cell": {"a": 18.94, "b": 5.657, "c": 6.919, "beta": 112.07}, "sites": [["La", "4i", 0.0873, 0, 0.379], ["La", "4i", 0.1448, 0, 0.9189], ["La", "4i", 0.2848, 0, 0.7567], ["La", "4i", 0.4979, 0, 0.214], ["Co", "2a", 0, 0, 0], ["In", "4i", 0.3273, 0, 0.3177]], "relaxed_in": "r²SCAN", "starting_structure": "a calculated one from the Alexandria database"}, "ground_state": {"method": "r²SCAN", "program": "dft", "energy_above_hull_meV_per_atom": 23, "magnetic_order": "antiferromagnetic"}, "notes_on_the_results": {"notes": ["In this calculation it is a metal.", "All of one atom's couplings add up to: Co +16.3 meV. In such a sum each counts as positive where it favours this order. The model fades them out between 12 and 24 Å, and each sum is of the faded ones, though the chief couplings are given whole. In the model, parallel spins lie 8.1 meV per spin above this order, with the structure held.", "Cooled in UppASD, the model ends in a spiral or canted state, 0.33 meV per spin below this order. That gain is 3.9% of the cooled state's energy. In that state the Co–Co pairs at 6.92 Å that are parallel in this order have a mean cosine of +0.57, and the Co–Co pairs at 13.81 Å that are opposed in this order have a mean cosine of +0.55.", "In a classical Monte Carlo (UppASD) the cooled state orders at 48 K, against 65 K in mean field. Since that state isn't the collinear order that was calculated, neither of its temperatures is given as a value. Couplings from small turns may not hold so far from the calculated order, so they suggest only that turning some spins would lower it. Moments this small change their size as they turn, which the model leaves out, so the temperatures may be wrong by a factor of two or more.", "The response is on a k-mesh of 120 points, with a smearing of 0.1 eV.", "A metal's distant couplings converge slowly. In our test on 142 metals of up to 16 atoms, by the force theorem, a k-mesh 1.5 times as fine, with the couplings faded out by 36 Å, changed the mean-field temperature by a median 1%. It changed those stiffnesses and magnon speeds that we would give as values by a median 3%, and one in ten by over 14%, and it reversed the order's stability against small turns in 9 of the metals."]}, "run_times": {"this_property": ["r²SCAN single point (22 atoms, 24 k-points, spin-polarised, light settings): 29 s on 16 vCPUs (Intel Xeon).", "r²SCAN single point with exchange couplings (22 atoms, 120 k-points, spin-polarised): 9.8 min on 60 vCPUs (Intel Xeon).", "UppASD, classical Heisenberg Monte Carlo temperature scan with the model's ground state (2 spins and 172 couplings per cell, supercells of some thousands of spins): 6.8 min on 2 vCPUs (AMD EPYC).", "Together these used 10 vCPU-hours."]}}